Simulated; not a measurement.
{"formula": "Na3SbO3", "space_group": "I-43m", "property": "point defect", "of": {"defect": "Sb vacancy"}, "method": {"name": "HSE06 supercell at one k-point, with the atoms held where r²SCAN left them after a search in PBEsol, and corrected for its size", "program": "VASP 6.6.1, with our DFT code for the band gap and the permittivities, and pydefect 0.10.1 for the correction"}, "notes": ["The remaining notes are on the crystal's structure and ground state.", "The gap in r²SCAN is typically 20 to 30% too narrow, by our tests."], "caution": "Some of these results are doubtful; see the notes after them.", "values": {"stable_charges": null, "transition_levels": null}, "structure": {"cell": {"a": 9.465}, "sites": [["Na", "24g", 0.1216, 0.1216, 0.3972], ["Sb", "8c", 0.3547, 0.3547, 0.3547], ["O", "24g", 0.1304, 0.1304, 0.6486]], "relaxed_in": "r²SCAN", "starting_structure": "a calculated one from the Materials Project"}, "ground_state": {"method": "r²SCAN", "program": "our DFT code", "energy_above_hull_meV_per_atom": 0, "magnetic_order": "none"}, "notes_on_the_results": {"notes": ["Charges from +3 to −3 were calculated, in a supercell of 56 atoms whose images lie 9.5 Å apart. There, at one mean-value k-point, away from Γ, VASP relaxed 46 defect structures with PBEsol, and then, with r²SCAN, the best at each charge that the defect held. A relaxation stops, often at its first step in the second functional, once it is predicted to gain under 4 meV more in the first or 8 meV in the second, and that gain is counted. One that runs out of steps may have up to 50 meV left. The size correction (after Kumagai and Oba) uses a static permittivity of 6.5.", "VASP then ran HSE06 on six of the defect's structures and on the perfect cell, with the atoms held. Those are the states that were stable in r²SCAN or might become so, and the hybrid hasn't tested any other charge. The valence-band top is the perfect cell's highest level, moved by r²SCAN's step from its k-point to the true top, and the gap of 4.1 eV is HSE06's by our DFT code. These values leave out spin–orbit coupling, which narrows the ground state's gap by 0.05 eV.", "Its levels in HSE06 aren't settled, since not every run finished soundly.", "Counting from the valence-band top, the study from r²SCAN's energies, in the same gap, has (+1/0) at 1.35 eV; (0/−1) at 1.62 eV; (−1/−2) at 2.55 eV; (−2/−3) at 3.32 eV.", "These further numbers aren't settled. By HSE06's own states, at +1, 0, −1 and −3, (+1/0) lies 1.70 eV above the valence-band top, (0/−1) lies 1.92 eV above the valence-band top and (−1/−3) lies 1.14 eV below the conduction-band bottom."], "on_the_method": {"known_error": "This sort of defect wasn't checked systematically, but donors' levels deeper than 0.1 eV were 0.3 eV from measured ones on average, and anion vacancies' 0.5 eV."}}, "run_times": {"this_property": ["Our DFT code, HSE06 single point with band energies (28 atoms, 3×3×3 k-mesh, bands at 2 k-points): 69 s on 16 vCPUs (AMD EPYC).", "Our DFT code, r²SCAN single point with band energies (28 atoms, 4×4×4 k-mesh, bands at 4 k-points): 17 s on 4 vCPUs (AMD EPYC).", "Our DFT code, r²SCAN DFPT Γ-point phonons, permittivity and Born charges with their ground state (28 atoms, 3×3×3 k-mesh, further k-points of its own for the field's response): 50 s on 16 vCPUs (AMD EPYC).", "pydefect, finite-size charge corrections, 51 runs: 2 to 3 s each on 4 vCPUs, summing to 1.8 min.", "Its runs, timed or not, include those on the perfect crystal, and the semilocal search for the defect's structures."]}}